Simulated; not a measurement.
{"formula": "RbSn2BrCl4", "space_group": "I4/mcm", "property": "relaxed structure and formation energy", "method": {"name": "r²SCAN+rVV10", "program": "dft"}, "notes": ["A learned potential took the relaxation's first steps, and DFT finished it. No distortion of lower symmetry was looked for, except any that an order of spins or orbitals brings, so the crystal may be unstable against one.", "The values with spin–orbit coupling rest on a further run, with no atom moved. All the others leave it out.", "The hull is built from a list of measured and predicted phases of these elements, in the same method. Most of those were relaxed by a learned potential and then loosely by DFT, which in a few left the potential's cell as it was.", "The formation energy is relative to bcc Rb, grey Sn, solid Br₂ and Cl₂ molecules.", "Our list of phases has no other structure of this formula, so none was compared.", "The gap of a halide in r²SCAN+rVV10 is typically 25 to 35% too narrow, by our tests."], "values": {"formation_energy_eV_per_atom": -1.442, "energy_above_hull_meV_per_atom": 14, "cohesive_energy_eV_per_atom": 3.25, "band_gap_eV": 2.84, "gap_is_direct": false, "least_direct_gap_eV": 2.96, "density_g_per_cm3": 3.82, "volume_Å3_per_atom": 29.61, "magnetic_order": "none", "formation_energy_with_spin_orbit_eV_per_atom": -1.434, "band_gap_with_spin_orbit_eV": 2.8, "least_direct_gap_with_spin_orbit_eV": 2.89, "dimensions_of_bonding": 3, "is_polar": false, "nearest_neighbours_Å": {"Sn–Cl": 2.58, "Sn–Br": 3.02, "Rb–Cl": 3.46}, "neighbours": {"Rb": "8 Cl at 3.46 Å and 2 Br at 3.53 Å", "Sn": "2 Cl at 2.58 Å (93° apart) and 2 Br at 3.02 Å [SnCl₂Br₂, all to one side, with angles of 79, 93 and 147°]", "Br": "4 Sn at 3.02 Å and 2 Rb at 3.53 Å", "Cl": "1 Sn at 2.58 Å and 2 Rb at 3.46 Å"}, "lowest_mixture_of_other_formulas": [{"formula": "RbSn2Cl5", "space_group": "I4/mcm", "share_of_atoms": 0.8, "formation_energy_eV_per_atom": -1.53, "structure_is_by_analogy": true}, {"formula": "RbSn2Br5", "space_group": "I4/mcm", "share_of_atoms": 0.2, "formation_energy_eV_per_atom": -1.161, "structure_is_from": "the Materials Project"}], "energy_above_that_mixture_meV_per_atom": 14}, "structure": {"cell": {"a": 8.198, "c": 14.1}, "sites": [["Rb", "4a", 0, 0, 0.25], ["Sn", "8h", 0.1769, 0.6769, 0], ["Br", "4c", 0, 0, 0], ["Cl", "16l", 0.1701, 0.6701, 0.3671]], "relaxed_in": "r²SCAN+rVV10", "before_relaxation": {"source": "a calculated one, made by putting other elements into a structure from the Materials Project or the Crystallography Open Database and relaxing it with the learned potential PET-OMat", "space_group": "I4/mcm", "cell": {"a": 8.449, "c": 14.836}, "sites": [["Rb", "4a", 0, 0, 0.25], ["Sn", "8h", 0.1836, 0.6836, 0], ["Br", "4c", 0, 0, 0], ["Cl", "16l", 0.1692, 0.6692, 0.3726]]}}, "notes_on_the_results": {"notes": ["Through its 2 Br and 2 Cl, Sn shares corners with 6 Sn (Sn–Br–Sn 90 to 180°). That count leaves out Rb.", "No moments survive from a start with parallel spins.", "The band gap is indirect, from the zone-boundary point k = (0.5, 0.5, 0) to the zone-boundary point k = (0, 0, 1). The least direct gap lies at the zone-boundary point k = (0, 0, 1). Here k is in the reciprocal axes of the conventional cell."], "on_the_method": {"known_error": "On compounds with a large volume per atom in our tests, it missed measured formation enthalpies by 0.06 eV per atom and volumes by 1.7% on average. Its competing phases and elements may have used any of our builds. Put on one zero, their energies agreed within 0.13 meV per atom in nine of ten, but about one magnetic run in fifty ended in another state."}}, "run_times": {"relaxation_and_ground_state": ["The learned potential PET-MAD, first guess at the structure, which DFT may not use (16 atoms): 14 s on 4 vCPUs (AMD EPYC).", "r²SCAN+rVV10 single point, 3 runs (16 atoms): from 13 s (16 k-points) to 24 s (16 k-points, spin-polarised) on 4 vCPUs (Intel Xeon), summing to 57 s.", "r²SCAN+rVV10 relaxation (16 atoms, 16 k-points, 6 steps): 20 s on 4 vCPUs (Intel Xeon).", "r²SCAN+rVV10 single point with band energies, 2 runs (16 atoms, 3×3×3 k-mesh): 7 s (bands at 37 k-points) and 8 s (bands at 24 k-points) on 16 vCPUs (Intel Xeon).", "r²SCAN+rVV10 single point with band energies (16 atoms, 3×3×3 k-mesh, bands at 10 k-points): 19 s on 4 vCPUs (Intel Xeon).", "r²SCAN+rVV10+SOC single point with band energies (16 atoms, 16 k-points, bands at 10 k-points): 10 s on 16 vCPUs (Intel Xeon).", "Together these used 14 vCPU-minutes."]}}